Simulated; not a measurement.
{"material": "amorphous SiO₂/largely crystalline HfO₂ with an oxide layer of 75% Sr and 25% Tc", "family": "dipole layers between amorphous silica and largely crystalline hafnia", "design": {"dopant": "Tc", "codopant": "Sr", "share": 75}, "added_cations_1e14_per_cm2": {"Sr": 5.44, "Tc": 1.81}, "method": "Learned potentials made this structure. NEP89 quenched the two films, and PET-MAD relaxed them, and then, with every mass set to 25 u, melted the middle of the stack at 5000 K, held it at 3200 K for 4.5 ps, cooled it to 1400 K in 9 ps and then to 100 K, and relaxed it. r²SCAN at 500 eV (PAW, Γ point, dipole correction) then relaxed it for up to 12 steps, towards 0.12 eV/Å. Atoms tagged 0 stayed where the potentials put them, and those tagged 2 moved as one body. The undoped stacks' and crystalline oxides' values were calculated beforehand in the DFT code, with the same PAW files. A threshold shift is the vacuum step of a blank, which is the same stack with a layer of HfO₂, less this stack's. In trials with Tc alone, no chain of bonds joined the silica to the hafnia in 8 of 11 cells. The shift of such a cell is that of two separate faces with the oxide between them, and not of a bonded gate stack.", "check_against_measurements": "This method missed its check: for six elements, differences between mean shifts were 0.32 V off, where 0.25 was allowed and predicting no change gives 0.44. That supports a large change's direction, and not its size. The other quantities are unchecked. Measured with Sr alone, in other stacks: the most negative of five caps of unknown dose (Kirsch et al., Applied Physics Letters, 2008), whose shifts were 0.25 to 0.6 V in size (Sivasubramani et al., VLSI Symposium 2007). No measured shift was compared for Tc.", "limits": "There is no silicon channel, gate metal or fixed charge, and the layer was put at the interface by hand. The potentials have no explicit long-range electrostatics. PET-MAD's energies favour large dipoles more than r²SCAN's do, so it probably exaggerates differences between layers. The slab's free faces can set its gap. The melt's height is fixed by an assumed volume for each oxide, which the added thickness mostly repeats.", "note": "This is one small glass. Its step scatters from glass to glass by 0.6 to 1.2 V, depending on the layer, so only the mean of many is a prediction. A state's shares are as the DFT code divides it among the atoms, and another division would give other shares.", "zero_of_the_shifts": "The blank only adds HfO₂ to HfO₂, which should shift nothing, yet its vacuum step lies 0.26 ± 0.05 V from that of the stack with no layer, for an unknown cause. So the zero of these shifts is unsure by about that much, and those from the blank were mostly more negative than the measured ones.", "threshold_shift_of_all_cells_V": {"mean": -0.883, "standard_error": 0.09, "cells": 110, "mean_from_the_stack_with_no_layer": -0.602}, "r2SCAN": {"vacuum_step_hafnia_less_silica_eV": 0.713, "slab_gap_eV": 0.273, "highest_filled_state_shares": {"O": 0.95, "Si": 0.0, "Hf": 0.05, "Sr": 0.0, "Tc": 0.0}, "lowest_empty_state_shares": {"O": 0.48, "Si": 0.01, "Hf": 0.0, "Sr": 0.01, "Tc": 0.5}, "threshold_shift_V": -2.082, "largest_force_left_eV_per_angstrom": 0.171, "dopants": {"Sr": {"effective_coordination_number": 5.45, "oxygen_bond_angstrom": 2.57, "share_of_its_oxygens_on_Si": 0.54, "share_of_its_oxygens_on_Hf": 0.38}, "Tc": {"effective_coordination_number": 4.03, "oxygen_bond_angstrom": 1.749, "share_of_its_oxygens_on_Si": 0.33, "share_of_its_oxygens_on_Hf": 0.22}}, "Si_O_Si_bridges": 41, "oxygens_on_one_Si": 13, "O_O_bonds": 0}, "structure_from_the_learned_potentials": {"cell_angstrom": [10.5, 10.5, 30.0], "elements": "O O Si O O O O Si Si O O Si O O O Si O O Si Si Si O O Si O O O Si O O Si Si O O O O O Si Si O O O Si Si O O Si O O Si O O O O O O O O O Si O Si Si O O O O Si Si O O Si Hf O O O Hf Hf O O O Hf O Hf O Hf Hf O O Hf Hf O O O O Hf O O O O Hf Hf O Hf Hf O O O O O O O O O Hf Hf Hf Hf O O O O O Hf O O Hf O O O O Hf O O O Hf Hf O O O Hf O O O O Sr O Tc O O O O Sr Tc O O O Sr Sr O O O O Sr Sr", "tags": "100010111010110001101101111100110011101101010001000101011110010100001000112212121111212222222122211212122112112211121222122111111112122211221221111111111111111111111", "positions_angstrom": [[9.9, 3.254, 9.923], [0.514, 7.755, 8.135], [7.578, 5.099, 6.173], [5.448, 2.96, 7.528], [9.781, 0.948, 11.384], [6.96, 9.418, 5.956], [1.108, 3.068, 13.708], [9.103, 4.553, 10.521], [2.63, 0.565, 9.591], [1.35, 4.02, 5.589], [2.946, 0.135, 11.097], [0.034, 3.964, 6.573], [1.272, 1.444, 9.605], [7.727, 9.662, 10.463], [3.249, 5.728, 5.819], [6.077, 6.374, 8.427], [7.47, 6.648, 5.6], [9.77, 5.953, 9.862], [10.239, 1.678, 10.062], [3.808, 7.034, 6.583], [6.304, 3.378, 10.727], [7.533, 4.34, 10.163], [5.039, 7.69, 5.755], [4.166, 1.07, 14.707], [1.888, 4.983, 12.056], [8.407, 1.78, 16.6], [10.043, 7.345, 18.919], [5.219, 7.399, 11.27], [6.71, 7.757, 7.86], [0.316, 5.029, 7.765], [7.303, 0.441, 9.731], [9.118, 4.956, 13.721], [4.504, 6.445, 7.957], [2.979, 3.756, 7.66], [4.489, 0.605, 13.171], [7.868, 5.919, 13.947], [9.212, 4.437, 12.145], [4.164, 3.02, 8.484], [1.121, 2.09, 15.039], [0.142, 5.558, 13.97], [4.05, 3.232, 5.337], [1.932, 6.096, 9.617], [5.555, 2.891, 5.921], [1.514, 4.649, 13.613], [9.461, 0.794, 8.767], [3.743, 1.508, 8.893], [9.966, 0.881, 7.238], [6.941, 1.816, 10.455], [0.534, 10.145, 6.925], [2.902, 4.169, 6.069], [2.411, 9.718, 8.665], [5.985, 6.675, 10.019], [6.595, 4.036, 5.409], [6.161, 3.493, 12.294], [0.008, 2.388, 6.961], [4.87, 8.986, 11.355], [6.343, 7.168, 12.455], [3.841, 6.564, 11.498], [1.262, 7.563, 11.674], [0.559, 6.25, 8.776], [9.084, 4.483, 6.008], [3.8, 9.875, 12.29], [1.488, 8.949, 7.579], [4.912, 3.631, 9.844], [8.576, 0.774, 6.428], [6.12, 1.372, 5.746], [6.996, 5.216, 7.709], [7.029, 0.372, 6.682], [2.215, 6.368, 11.238], [2.605, 8.134, 6.693], [6.599, 0.377, 8.307], [6.583, 7.89, 6.236], [9.632, 0.196, 16.835], [2.644, 8.704, 21.108], [6.528, 5.485, 24.655], [1.609, 0.237, 22.849], [6.015, 0.594, 20.839], [2.72, 8.984, 23.131], [5.254, 5.844, 19.84], [9.386, 3.735, 22.651], [5.349, 7.821, 14.658], [4.161, 4.006, 20.284], [3.004, 9.033, 13.344], [0.624, 3.638, 20.585], [4.086, 1.987, 24.62], [1.001, 7.542, 20.445], [0.134, 0.234, 24.237], [4.139, 0.238, 22.655], [9.334, 1.986, 24.611], [2.723, 1.987, 23.14], [7.97, 5.484, 23.128], [9.333, 5.49, 24.607], [6.53, 8.98, 24.656], [7.479, 4.235, 17.703], [1.277, 1.985, 24.663], [5.385, 0.231, 24.24], [4.136, 3.734, 22.656], [2.522, 7.12, 19.109], [8.263, 9.371, 17.582], [6.855, 3.732, 22.849], [4.013, 7.376, 20.5], [5.383, 7.232, 24.234], [10.213, 0.652, 18.575], [5.384, 3.733, 24.241], [7.972, 1.984, 23.133], [7.92, 5.444, 20.992], [6.375, 0.272, 18.919], [1.606, 3.735, 22.85], [4.664, 3.929, 18.28], [4.878, 6.034, 16.45], [9.384, 7.234, 22.644], [6.856, 0.233, 22.846], [3.018, 5.558, 21.139], [0.132, 9.241, 20.724], [5.946, 5.496, 17.978], [0.131, 3.735, 24.239], [9.259, 7.565, 17.103], [2.72, 5.486, 23.134], [1.276, 5.487, 24.657], [9.388, 0.238, 22.649], [7.525, 6.9, 18.396], [4.134, 7.232, 22.65], [6.529, 1.981, 24.66], [6.969, 8.848, 19.116], [7.797, 1.582, 20.999], [0.377, 1.807, 21.095], [9.628, 0.376, 20.511], [10.449, 8.831, 16.199], [7.105, 9.594, 13.487], [2.34, 3.52, 19.663], [2.895, 7.886, 16.135], [0.131, 7.234, 24.231], [5.321, 8.39, 17.576], [1.603, 7.235, 22.839], [4.086, 8.982, 24.606], [7.97, 8.983, 23.126], [9.311, 3.623, 16.825], [5.366, 8.899, 20.39], [6.854, 7.234, 22.838], [1.278, 8.981, 24.656], [8.979, 5.592, 19.464], [9.335, 8.985, 24.601], [4.084, 5.487, 24.611], [9.883, 3.793, 18.957], [10.488, 0.93, 14.982], [5.16, 4.768, 14.119], [9.113, 8.042, 12.976], [7.533, 7.941, 13.7], [0.168, 5.645, 20.701], [9.715, 5.632, 16.815], [5.118, 2.262, 15.166], [2.667, 5.088, 14.626], [1.129, 8.022, 14.161], [4.513, 8.389, 16.037], [7.929, 9.381, 20.761], [2.607, 1.398, 15.056], [8.892, 3.689, 14.712], [8.317, 1.726, 13.293], [6.088, 2.068, 17.43], [0.782, 3.036, 16.344], [4.904, 2.164, 20.57], [4.484, 10.199, 15.724], [7.872, 7.933, 15.398], [9.944, 8.892, 10.787], [2.493, 5.116, 17.217]]}, "structure_after_r2SCAN": {"cell_angstrom": [10.5, 10.5, 30.0], "elements": "O O Si O O O O Si Si O O Si O O O Si O O Si Si Si O O Si O O O Si O O Si Si O O O O O Si Si O O O Si Si O O Si O O Si O O O O O O O O O Si O Si Si O O O O Si Si O O Si Hf O O O Hf Hf O O O Hf O Hf O Hf Hf O O Hf Hf O O O O Hf O O O O Hf Hf O Hf Hf O O O O O O O O O Hf Hf Hf Hf O O O O O Hf O O Hf O O O O Hf O O O Hf Hf O O O Hf O O O O Sr O Tc O O O O Sr Tc O O O Sr Sr O O O O Sr Sr", "tags": "100010111010110001101101111100110011101101010001000101011110010100001000112212121111212222222122211212122112112211121222122111111112122211221221111111111111111111111", "positions_angstrom": [[9.956, 3.262, 9.849], [0.514, 7.755, 8.135], [7.578, 5.099, 6.173], [5.448, 2.96, 7.528], [9.689, 0.986, 11.376], [6.96, 9.418, 5.956], [1.369, 2.969, 13.532], [9.113, 4.534, 10.441], [2.646, 0.555, 9.593], [1.35, 4.02, 5.589], [3.036, 0.095, 11.064], [0.034, 3.964, 6.573], [1.263, 1.382, 9.665], [7.792, 9.593, 10.379], [3.249, 5.728, 5.819], [6.077, 6.374, 8.427], [7.47, 6.648, 5.6], [9.776, 5.946, 9.824], [10.226, 1.687, 10.08], [3.808, 7.034, 6.583], [6.329, 3.343, 10.661], [7.559, 4.251, 10.048], [5.039, 7.69, 5.755], [4.52, 0.968, 14.55], [1.922, 4.939, 11.888], [8.599, 1.498, 16.169], [10.295, 7.106, 18.563], [5.294, 7.33, 11.23], [6.71, 7.757, 7.86], [0.316, 5.029, 7.765], [7.347, 0.405, 9.718], [9.181, 4.861, 13.635], [4.504, 6.445, 7.957], [2.979, 3.756, 7.66], [4.764, 0.526, 12.986], [7.966, 5.868, 13.968], [9.18, 4.489, 12.038], [4.164, 3.02, 8.484], [1.475, 2.009, 14.88], [0.219, 5.426, 13.831], [4.05, 3.232, 5.337], [1.987, 6.08, 9.512], [5.555, 2.891, 5.921], [1.61, 4.573, 13.455], [9.461, 0.794, 8.767], [3.743, 1.508, 8.893], [9.966, 0.881, 7.238], [6.901, 1.754, 10.452], [0.534, 10.145, 6.925], [2.902, 4.169, 6.069], [2.411, 9.718, 8.665], [6.048, 6.585, 10.002], [6.595, 4.036, 5.409], [6.187, 3.504, 12.225], [0.008, 2.388, 6.961], [4.979, 8.916, 11.234], [6.421, 6.989, 12.372], [3.902, 6.511, 11.442], [1.371, 7.562, 11.549], [0.559, 6.25, 8.776], [9.084, 4.483, 6.008], [3.954, 9.826, 12.188], [1.488, 8.949, 7.579], [4.915, 3.629, 9.83], [8.576, 0.774, 6.428], [6.12, 1.372, 5.746], [6.996, 5.216, 7.709], [7.029, 0.372, 6.682], [2.283, 6.333, 11.121], [2.605, 8.134, 6.693], [6.599, 0.377, 8.307], [6.583, 7.89, 6.236], [9.896, -0.014, 16.514], [2.904, 8.499, 20.71], [6.816, 5.28, 24.266], [1.897, 0.032, 22.46], [6.234, 0.362, 20.516], [3.008, 8.779, 22.741], [5.514, 5.623, 19.484], [9.674, 3.53, 22.261], [5.47, 7.751, 14.433], [4.396, 3.8, 19.924], [3.186, 9.015, 13.276], [0.851, 3.417, 20.321], [4.374, 1.782, 24.23], [1.241, 7.346, 20.097], [0.421, 0.029, 23.847], [4.427, 0.033, 22.266], [9.622, 1.782, 24.221], [3.011, 1.782, 22.75], [8.258, 5.279, 22.738], [9.621, 5.285, 24.217], [6.817, 8.775, 24.266], [7.678, 3.965, 17.445], [1.565, 1.78, 24.274], [5.672, 0.026, 23.85], [4.424, 3.529, 22.266], [2.746, 6.886, 18.744], [8.607, 9.156, 17.445], [7.143, 3.528, 22.459], [4.267, 7.176, 20.143], [5.671, 7.027, 23.844], [10.45, 0.644, 18.18], [5.672, 3.528, 23.851], [8.26, 1.779, 22.743], [8.144, 5.243, 20.613], [6.623, -0.037, 18.616], [1.894, 3.53, 22.46], [4.823, 3.776, 17.871], [5.082, 6.09, 16.215], [9.671, 7.029, 22.254], [7.144, 0.028, 22.456], [3.281, 5.365, 20.749], [0.416, 9.08, 20.196], [6.167, 5.281, 17.651], [0.419, 3.53, 23.849], [9.444, 7.336, 16.808], [3.008, 5.282, 22.744], [1.563, 5.282, 24.268], [9.675, 0.034, 22.259], [7.729, 6.669, 18.043], [4.422, 7.027, 22.26], [6.816, 1.776, 24.27], [7.275, 8.582, 18.901], [8.04, 1.363, 20.595], [0.647, 1.569, 20.743], [9.874, 0.199, 20.121], [10.606, 8.578, 15.848], [7.14, 9.461, 13.22], [2.565, 3.307, 19.362], [3.079, 7.858, 16.039], [0.419, 7.029, 23.841], [5.498, 8.309, 17.418], [1.89, 7.03, 22.449], [4.374, 8.778, 24.216], [8.258, 8.779, 22.736], [9.505, 3.348, 16.61], [5.653, 8.672, 20.152], [7.142, 7.029, 22.448], [1.566, 8.777, 24.266], [9.234, 5.357, 19.12], [9.623, 8.78, 24.211], [4.372, 5.282, 24.221], [10.111, 3.544, 18.663], [11.046, 0.702, 14.902], [5.228, 4.992, 13.906], [9.223, 7.921, 12.888], [7.64, 7.867, 13.576], [0.42, 5.426, 20.329], [9.84, 5.374, 16.56], [5.676, 2.017, 14.905], [2.747, 5.171, 14.419], [1.429, 7.775, 14.051], [4.711, 8.265, 15.891], [8.239, 9.15, 20.488], [3.06, 1.558, 14.921], [8.971, 3.539, 14.523], [7.701, 1.732, 13.412], [6.306, 1.847, 17.299], [1.035, 2.99, 16.118], [5.192, 1.958, 20.082], [4.736, 10.102, 15.559], [7.923, 8.004, 15.269], [10.054, 9.034, 10.871], [2.569, 4.928, 17.095]]}, "run_times": ["melt and quench of 2 cells with the learned potential PET-MAD, 64 runs (165 atoms): 2,570 to 5,866 s each on 4 vCPUs (AMD EPYC, Intel Xeon).", "r²SCAN relaxation, 127 runs (165 atoms): 171 to 1,228 s each on 16 vCPUs (AMD EPYC, Intel Xeon).", "HSE06 single point, 4 runs (165 atoms): 699 to 2,235 s each on 16 vCPUs (AMD EPYC, Intel Xeon)."]}